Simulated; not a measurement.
{"formula": "La5Ga2P", "space_group": "Pnma", "property": "relaxed structure and formation energy", "method": {"name": "r²SCAN", "program": "dft", "known_error": "On alloys and other crystals with few anions or none in our tests, it missed measured formation enthalpies by 0.05 eV per atom and volumes by 1.5% on average. Its competing phases and elements may have used any of our builds. Put on one zero, their energies agreed within 0.13 meV per atom in nine of ten, but about one magnetic run in fifty ended in another state."}, "notes": ["The hull is built from a list of measured and predicted phases of these elements, in the same method. Most of those were relaxed by a learned potential and then loosely by DFT, which in a few left the potential's cell as it was.", "The states at the Fermi level are averaged over about 0.1 eV.", "A label such as La1 counts that element's sites, in the structure's order.", "Our list of phases has no other structure of this formula, so none was compared.", "r²SCAN can give a metal moments that are too large, or that the real one lacks, and can choose the wrong order."], "structure": {"cell": {"a": 12.482, "b": 9.382, "c": 8.167}, "sites": [["La", "4c", 0.0078, 0.25, 0.0531], ["La", "4c", 0.2125, 0.25, 0.3191], ["La", "4c", 0.2998, 0.25, 0.8386], ["La", "8d", 0.0729, 0.0441, 0.6837], ["Ga", "8d", 0.1729, 0.5095, 0.0512], ["P", "4c", 0.4799, 0.25, 0.0734]], "relaxed_in": "r²SCAN", "before_relaxation": {"source": "a calculated one from the Alexandria database", "space_group": "Pnma", "cell": {"a": 12.461, "b": 9.287, "c": 8.151}, "sites": [["La", "4c", 0.0056, 0.25, 0.0575], ["La", "4c", 0.2116, 0.25, 0.3228], ["La", "4c", 0.2982, 0.25, 0.8482], ["La", "8d", 0.0712, 0.0447, 0.6844], ["Ga", "8d", 0.1719, 0.5108, 0.0574], ["P", "4c", 0.4828, 0.25, 0.0694]]}}, "values": {"formation_energy_eV_per_atom": -0.78, "energy_above_hull_meV_per_atom": 53, "cohesive_energy_eV_per_atom": 4.37, "band_gap_eV": 0.0, "states_at_fermi_level_per_eV_per_atom": 0.73, "unenhanced_sommerfeld_coefficient_mJ_per_K2_per_mol_of_atoms": 1.71, "density_g_per_cm3": 6.01, "volume_Å3_per_atom": 29.89, "magnetic_order": "antiferromagnetic", "kind_of_order_is_decided_in_this_method": true, "net_moment_μB_per_formula_unit": 0.0, "dimensions_of_bonding": 3, "is_polar": false, "nearest_neighbours_Å": {"La–P": 2.95, "La–Ga": 3.19}, "neighbours": {"La1": "1 P at 3.07 Å, 4 Ga (2 at 3.19 and 2 at 3.30 Å) and 6 La at 3.35 to 3.83 Å", "La2": "2 P at 3.03 and 3.90 Å, 4 Ga (2 at 3.28 and 2 at 3.31 Å) and 7 La (1 at 3.35 and 6 at 3.83 to 4.07 Å)", "La3": "1 P at 2.95 Å, 4 Ga (2 at 3.27 and 2 at 3.38 Å) and 4 La (2 at 3.65 and 2 at 3.92 Å)", "La4": "2 P at 2.98 and 3.08 Å, 3 Ga (1 at 3.29, 1 at 3.37 and 1 at 3.77 Å) and 8 La at 3.61 to 4.00 Å", "Ga": "9 La at 3.19 to 3.77 Å", "P": "8 La (7 at 2.95 to 3.08 and 1 at 3.90 Å) [distorted PLa₈ triangular dodecahedron]"}, "lowest_mixture_of_other_formulas": [{"formula": "La5Ga3", "space_group": "P4/ncc", "share_of_atoms": 0.55, "formation_energy_eV_per_atom": -0.557, "structure_is_from": "the Materials Project"}, {"formula": "La6P5", "space_group": "C2/m", "share_of_atoms": 0.275, "formation_energy_eV_per_atom": -1.673, "structure_is_from": "Alexandria"}, {"formula": "La3Ga", "space_group": "P2_1/c", "share_of_atoms": 0.175, "formation_energy_eV_per_atom": -0.38, "structure_is_from": "our own calculations"}], "energy_above_that_mixture_meV_per_atom": 53}, "notes_on_the_results": {"notes": ["DFT reaches this structure both by itself and after a learned potential has taken the relaxation's first steps. No distortion of lower symmetry was looked for, except any that an order of spins or orbitals brings, so the crystal may be unstable against one.", "The formation energy is relative to double hcp La, α-Ga and black P (measured enthalpies usually start from red P or else from white P, which lies higher)."]}, "run_times": {"relaxation_and_ground_state": ["The learned potential PET-MAD, first guess at the structure, which DFT may not use (32 atoms): 14 s on 4 vCPUs (Intel Xeon).", "r²SCAN single point, 40 runs: from 13 s (32 atoms, 12 k-points, spin-polarised) to 5.4 min (32 atoms, 96 k-points, spin-polarised) on 16 vCPUs, summing to 85 min.", "r²SCAN relaxation, 3 runs (32 atoms, spin-polarised): from 84 s (54 k-points, 6 steps) to 3.9 min (54 k-points, 7 steps) on 16 vCPUs, summing to 7.2 min.", "r²SCAN single point with band energies (32 atoms, 96 k-points, bands at 100 k-points, spin-polarised): 2.4 min on 16 vCPUs (AMD EPYC).", "Together these used 25 vCPU-hours."]}}